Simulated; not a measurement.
{"formula": "Bi2ZrO5", "space_group": "Pnma", "property": "relaxed structure and formation energy", "method": {"name": "r²SCAN", "program": "dft", "known_error": "On oxides and halides in our tests, it missed measured formation enthalpies by 0.07 eV per atom and volumes by 1% on average. Its competing phases and elements may have used one too. Put on one zero, their energies agreed within 0.13 meV per atom in nine of ten, but about one magnetic run in fifty ended in another state."}, "notes": ["The values with spin–orbit coupling rest on a further run, with no atom moved. All the others leave it out. In our tests on four compounds of Pb, formation energies lay 0.12 eV per atom below measured enthalpies on average without the coupling, and 0.03 below with it.", "The hull is built from a list of measured and predicted phases of these elements, in the same method. Most of those were relaxed by a learned potential and then loosely by DFT, which in a few left the potential's cell as it was.", "In our tests the cohesive energies of 22 transition metals missed by 0.4 eV per atom on average, and a compound carries its elements' errors in proportion.", "Without spin–orbit coupling, which lowers free atoms of Tl, Pb, Bi and Po, the cohesive energy is too high.", "A label such as O1 counts that element's sites, in the structure's order.", "The formation energy is relative to rhombohedral Bi, ω-Zr (lower in r²SCAN than its usual form) and O₂ molecules.", "Our list of phases has no other structure of this formula, so none was compared.", "The gap in r²SCAN is typically 20 to 30% too narrow, by our tests.", "With spin–orbit coupling a gap in r²SCAN is usually too narrow, so it needn't be nearer the real one than the gap without."], "caution": "Some of these results are doubtful; see the notes after them.", "structure": {"cell": {"a": 9.943, "b": 6.845, "c": 6.28}, "sites": [["Bi", "8d", 0.1731, 0.0003, 0.0208], ["Zr", "4c", 0.4978, 0.25, 0.9387], ["O", "4c", 0.2069, 0.25, 0.6632], ["O", "4c", 0.314, 0.25, 0.1345], ["O", "4c", 0.4917, 0.25, 0.587], ["O", "8d", 0.0843, 0.0308, 0.3464]], "relaxed_in": "r²SCAN", "before_relaxation": {"source": "a calculated one from the Alexandria database", "space_group": "Pnma", "cell": {"a": 10.024, "b": 6.883, "c": 6.336}, "sites": [["Bi", "8d", 0.1742, 0.0012, 0.0161], ["Zr", "4c", 0.4977, 0.25, 0.9366], ["O", "4c", 0.2063, 0.25, 0.6677], ["O", "4c", 0.314, 0.25, 0.1384], ["O", "4c", 0.4938, 0.25, 0.5834], ["O", "8d", 0.0861, 0.0297, 0.3479]]}}, "values": {"formation_energy_eV_per_atom": -2.152, "energy_above_hull_meV_per_atom": 53, "cohesive_energy_eV_per_atom": 5.21, "band_gap_eV": 1.9, "gap_is_direct": true, "least_direct_gap_eV": 1.9, "density_g_per_cm3": 9.16, "volume_Å3_per_atom": 13.36, "magnetic_order": "none", "formation_energy_with_spin_orbit_eV_per_atom": -2.034, "band_gap_with_spin_orbit_eV": 1.52, "least_direct_gap_with_spin_orbit_eV": 1.52, "dimensions_of_bonding": 3, "is_polar": false, "nearest_neighbours_Å": {"Zr–O": 2.17, "Bi–O": 2.24}, "neighbours": {"Bi": "8 O at 2.24 to 2.97 Å [1 more O at 3.45 Å]", "Zr": "7 O at 2.17 to 2.21 Å", "O1": "1 Zr at 2.18 Å and 4 Bi (2 at 2.27 and 2 at 2.84 Å)", "O2": "1 Zr at 2.20 Å and 4 Bi (2 at 2.32 and 2 at 2.97 Å)", "O3": "1 Zr at 2.21 Å and 4 Bi (2 at 2.41 and 2 at 2.58 Å)", "O4": "2 Zr at 2.17 and 2.19 Å and 2 Bi at 2.24 and 2.66 Å"}, "shortest_distances_of_other_pairs_Å": {"Bi–Bi": 3.42, "Zr–Zr": 3.51, "Bi–Zr": 3.57}, "lowest_mixture_of_other_formulas": [{"formula": "Bi2O3", "space_group": "P2_1/c", "share_of_atoms": 0.625, "formation_energy_eV_per_atom": -1.284, "structure_is_from": "the Materials Project"}, {"formula": "ZrO2", "space_group": "P2_1/c", "share_of_atoms": 0.375, "formation_energy_eV_per_atom": -3.742, "structure_is_from": "the Materials Project"}], "energy_above_that_mixture_meV_per_atom": 53}, "notes_on_the_results": {"notes": ["A learned potential took the relaxation's first steps, and DFT finished it. Its relaxation looked for no distortion of lower symmetry, except any that an order of spins or orbitals brings. A separate calculation of its harmonic phonons, in the same method, gave an imaginary mode. That may mean that the crystal would distort at 0 K. These values are for the structure as given.", "Through its 8 O, Bi shares faces with 4 Bi, edges with 1 Bi and 4 Zr, and corners with 6 Bi and 2 Zr. Through its 7 O, Zr shares edges with 8 Bi and 2 Zr, and corners with 4 Bi.", "No moments survive from a start with parallel spins.", "The band gap is direct, at Γ.", "Its band edges weren't searched for again with spin–orbit coupling, so its gap with that may be too wide."]}, "run_times": {"relaxation_and_ground_state": ["The learned potential PET-MAD, first guess at the structure, which DFT may not use (32 atoms): 11 s on 4 vCPUs (Intel Xeon).", "r²SCAN single point, 3 runs (32 atoms): from 16 s (18 k-points) to 86 s (24 k-points, spin-polarised) on 4 vCPUs, summing to 2.1 min.", "r²SCAN relaxation (32 atoms, 24 k-points, 7 steps): 34 s on 4 vCPUs (Intel Xeon 6975P-C).", "r²SCAN single point with band energies, 2 runs (32 atoms, 24 k-points): 30 s (bands at 11 k-points) and 36 s (bands at 57 k-points) on 4 vCPUs.", "r²SCAN+SOC single point with band energies (32 atoms, 18 k-points, bands at 12 k-points): 79 s on 4 vCPUs (Intel Xeon 6975P-C).", "Together these used 21 vCPU-minutes."]}}